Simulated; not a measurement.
{"formula": "TiIrO4", "space_group": "Cmmm", "property": "Mössbauer parameters", "of": {"nucleus": "193Ir"}, "method": {"name": "r²SCAN", "program": "dft", "known_error": "These runs use's own PAW data, which differ from the ground state's."}, "notes": ["Spin–orbit coupling is left out, which can move the gradients at and beside Ir. In our tests it moved some heavy elements' by next to nothing, and Bi's in Bi₂Se₃ by over half."], "structure": {"cell": {"a": 6.424, "b": 6.46, "c": 3.064}, "sites": [["Ti", "2a", 0, 0, 0], ["Ir", "2c", 0.5, 0, 0.5], ["O", "4h", 0.1927, 0, 0.5], ["O", "4i", 0, 0.3055, 0]], "relaxed_in": "r²SCAN", "starting_structure": "a calculated one from the Open Quantum Materials Database"}, "values": {"sites": {"Ir": {"isomer_shift_mm_per_s": -0.91, "quadrupole_splitting_mm_per_s": -3.54, "Vzz_1e21_V_per_m2": -21.9, "asymmetry": 0.54, "Vzz_axis": "along c"}}}, "ground_state": {"method": "r²SCAN", "program": "dft", "energy_above_hull_meV_per_atom": 72, "magnetic_order": "none", "kind_of_order_is_decided_in_this_method": false}, "notes_on_the_results": {"notes": ["The parameters are for atoms at rest. Velocities are for the γ ray of 73 keV. The splitting has the sign of eQVzz, for the ground level's tabulated quadrupole moment Q of +751 mb (Stone, IAEA, INDC(NDS)-0833, 2021).", "By Löwdin's projections in the DFT code, Ir's d orbitals hold 7.00 electrons, and dxy + dx²−y² − (dxz + dyz)/2 − dz² is −0.08, with z along the axis of Vzz. These counts move charge from anions to cations, so they compare only between sites with like neighbours, and to about 0.03 electron. A positive imbalance makes Vzz more positive, but uneven p orbitals, which aren't counted, often outweigh it.", "The isomer shift is against Ir metal, from the density at the nucleus by a straight line that is fitted to the measured shifts of 7 sites. So few sites make the known error itself unsure, and five of them are complex ions, which we calculated in salts of our own choice."]}, "run_times": {"this_property": ["r²SCAN single point with electric field gradients (6 atoms, 6,156 k-points): 50 s on 4 vCPUs (Intel Xeon).", "r²SCAN single point with electric field gradients on a coarser k-mesh as a check (6 atoms, 2,744 k-points): 42 s on 4 vCPUs (Intel Xeon).", "r²SCAN single point (6 atoms, 1,440 k-points, spin-polarised): 1.8 min on 4 vCPUs (AMD EPYC).", "Together these used 13 vCPU-minutes."]}}